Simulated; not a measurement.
{"kind": "a ferroelectric domain wall in a random alloy", "material": "Al₀.₇₉₆B₀.₂₀₄N", "phase": "wurtzite (P6₃mc), whose non-polar parent has flat hexagonal layers. That phase is assumed, and needn't be the stable one, nor switch in practice", "condition": "on its own relaxed lattice", "wall": "180° wall on (10-10), the zigzag inversion boundary IDB*", "method": "Plane-wave PAW DFT at 0 K, with no applied field and no zero-point energy, in the DFT code, whose builds are named with the runs below. The main method is r²SCAN+rVV10, on whose forces the structures were relaxed. The periodic cell has 216 sites and two walls, and is 23 Å long. It holds one random arrangement (number 1), with the guests spread evenly over the planes, and its lattice is the single domain's, relaxed in the host's shape. The wall's energy is the mean of four walls, from two cells in which the domains have changed places, so that the alloy's local preference for either domain cancels. One wall was then put at four places, 2.6 Å apart, which climbing elastic bands join, with the wall held flat, so that all the rows of atoms in one plane reverse together. A wall that moves row by row meets lower barriers. The learned potential PET-MAD proposed starts and steps. It relaxed 6 shaken copies of each single domain, 11 of each place of the wall and several starting paths for each band, and DFT tried the lowest. A copy of a single domain in which a row had reversed wasn't counted, though in a rich alloy one can be lower. The values in r²SCAN, PBEsol, LDA and HSE06 are single points on the main method's structures, stretched as each one's lattice of the pure host is, which tend to agree better than separate relaxations would. In a rich alloy the pure host's stretch leaves the other methods under stress. The DFT code's energies are on a shifted 2×2×1 k-mesh, at a cutoff of 540 eV (510 in HSE06). Its search for lower electronic states was on for each of those points, which were closed shells, without spin.", "numerical_checks": "One arrangement in a small cell is only a sample. Along one series of AlScN the wall's energy strayed from a smooth trend by up to about 20%. Barriers hold only for the cell that is named, since in AlN eight lone defects' effects on one changed by 100% of their mean size, on average, in a cell of twice the area.", "series": ["The 180° wall on (10-10), the zigzag inversion boundary IDB*, in AlN alloyed with B, in arrangement 1, changing the share of its Al that is replaced", "The 180° wall on (10-10), the zigzag inversion boundary IDB*, in AlN with about 21% of its Al replaced, in arrangement 1, changing the guests"], "lab_check": "No measured barrier or binding energy was found, nor any directly measured wall energy, so those are unchecked. The main method met five of six marks on walls' structure and gap, which were set beforehand. At GaN's (10-10) wall one domain's Ga layers lie 7.5 pm along c from the other's N layers, against a measured 8 ± 1 (7% less), and the wall expands by 4.7 pm, against 0 ± 4, which is the miss (1.7% of the planes' spacing; Labat et al., doi:10.1021/acsnano.5b03857). That plane is lower than (11-20), as is seen. The gap there is unchanged within 0.4%, where luminescence suggests a fall of 0.55% (arXiv:1607.04036). That met its mark only barely, so small changes of a gap shouldn't be trusted. In GaN with 31% Sc, the steps between facing columns are 2% larger for the metals, and 15% smaller for N, than those imaged in a film that its authors modelled at that share (arXiv:2312.08645).", "doubts": ["Some of these results are doubtful; see the notes after them."], "wall_energy_mJ_per_m2": {"r²SCAN+rVV10": 247, "r²SCAN": 234, "PBEsol": 240, "LDA": 256, "HSE06": 235}, "mean_barrier_of_the_three_steps_in_both_directions_mJ_per_m2": {"r²SCAN+rVV10": 443, "r²SCAN": 440, "PBEsol": 419, "LDA": 447, "HSE06": 441}, "agreement": "The methods agree on the sign of the wall's energy, and span 9% of the largest value. The methods agree on the sign of the mean barrier to one step of the wall, and span 6% of the largest value.", "frame": "The wall lies in the xy plane, with the domain A above it and B below, and a step moves it upwards, so that B grows. From the non-polar parent, A's cations are shifted against its anions towards +x, and B's towards −x, and at a 90° wall both towards +z as well. A row is a line of atoms along x.", "steps": [{"band": 1, "cations_in_the_rows_that_reverse": {"Al": 10, "B": 2}, "barrier_upwards_and_downwards_eV": {"r²SCAN+rVV10": [2.374, 2.726], "r²SCAN": [2.352, 2.707], "PBEsol": [2.244, 2.592], "LDA": [2.34, 2.691], "HSE06": [2.345, 2.712]}}, {"band": 2, "cations_in_the_rows_that_reverse": {"Al": 9, "B": 3}, "barrier_upwards_and_downwards_eV": {"r²SCAN+rVV10": [2.529, 2.482], "r²SCAN": [2.505, 2.539], "PBEsol": [2.514, 2.235], "LDA": [2.651, 2.271], "HSE06": [2.57, 2.483]}}, {"band": 3, "cations_in_the_rows_that_reverse": {"B": 3, "Al": 11}, "barrier_upwards_and_downwards_eV": {"r²SCAN+rVV10": [2.228, 2.027], "r²SCAN": [2.229, 1.959], "PBEsol": [2.027, 2.048], "LDA": [2.133, 2.244], "HSE06": [2.173, 2.024]}}], "in_r²SCAN+rVV10": {"lattice_Å": {"a": 3.002, "c": 4.809}, "shift_between_the_domains_as_a_share_of_the_pure_host's": 0.972, "wall's_area_in_the_cell_Å2": 86.6, "pure_host's_wall_energy_mJ_per_m2": 257, "bonds_and_charges": {"about": "An ion's neighbours are the counter-ions within 1.27 times the mean of its three shortest bonds.", "in_a_single_domain": {"Al": {"ions_by_number_of_neighbours": {"4": 86}, "shortest_mean_longest_bond_Å": [1.816, 1.877, 1.986], "least_and_most_Bader_charge": [2.48, 2.51]}, "N": {"least_and_most_Bader_charge": [-2.51, -2.24]}, "B": {"ions_by_number_of_neighbours": {"3": 1, "4": 21}, "shortest_mean_longest_bond_Å": [1.517, 1.646, 1.77], "least_and_most_Bader_charge": [2.18, 2.24]}}, "within_2.9_Å_of_the_walls": {"Al": {"ions_by_number_of_neighbours": {"4": 38}, "shortest_mean_longest_bond_Å": [1.803, 1.872, 1.954], "least_and_most_Bader_charge": [2.49, 2.51]}, "N": {"least_and_most_Bader_charge": [-2.52, -2.31]}, "B": {"ions_by_number_of_neighbours": {"4": 10}, "shortest_mean_longest_bond_Å": [1.572, 1.639, 1.8], "least_and_most_Bader_charge": [2.19, 2.24]}}}}, "gap_on_the_k-mesh,_which_misses_Γ,_in_a_single_domain_and_with_the_walls_eV": {"r²SCAN+rVV10": [4.58, 4.52], "HSE06": [5.34, 5.28]}, "structure_in_r²SCAN+rVV10": {"about": "The atoms within 2.9 Å of the plane where the domains were joined, in Å.", "cell": [[9.617, 0.0, 0.0], [0.0, 9.007, 0.0], [-0.073, 1.434, 23.458]], "atoms": ["Al -0.320 6.082 -1.781", "N 2.644 6.006 -1.931", "Al -0.331 0.019 -1.692", "N 2.884 -0.025 -1.768", "Al -0.314 2.884 -1.744", "N 2.627 2.934 -1.781", "Al 4.509 6.077 -1.816", "N 7.393 6.208 -1.685", "B 4.485 -0.049 -1.803", "N 7.423 -0.184 -1.642", "Al 4.491 2.951 -1.774", "N 7.442 2.926 -1.738", "Al 2.200 7.511 -0.914", "N 0.349 7.529 -0.938", "Al 2.177 1.417 -0.813", "N 0.276 1.468 -0.679", "Al 2.059 4.507 -1.016", "N 0.147 4.491 -1.009", "B 6.823 7.505 -0.953", "N 5.132 7.660 -1.022", "Al 6.823 1.399 -0.903", "N 4.941 1.298 -1.028", "Al 6.984 4.557 -0.901", "N 5.074 4.516 -0.932", "Al 0.327 7.566 0.883", "N 2.230 7.636 1.015", "B 0.428 1.437 0.930", "N 2.119 1.335 1.082", "Al 0.223 4.459 0.838", "N 2.120 4.533 0.840", "Al 5.108 7.518 0.848", "N 7.034 7.361 0.752", "Al 4.972 1.457 0.884", "N 6.850 1.497 0.932", "Al 5.168 4.533 0.920", "N 7.107 4.655 1.001", "B 2.720 8.970 1.785", "N -0.216 9.181 1.608", "Al 2.667 3.023 1.782", "N -0.142 2.807 1.664", "Al 2.727 6.000 1.784", "N -0.416 6.022 1.672", "Al 7.559 8.967 1.614", "N 4.341 8.975 1.752", "Al 7.571 2.974 1.782", "N 4.524 3.028 1.744", "B 7.605 6.036 1.597", "N 4.558 6.016 1.761"]}, "notes_on_the_results": {"doubts": ["Band 2 didn't fully converge, and the largest force at its top is 0.05 eV/Å."]}, "run_times": ["r²SCAN+rVV10 relaxation of the unit cell, with starts or steps proposed by the learned potential PET-MAD, and its Berry phases (4 atoms): 26 s on 8 vCPUs (AMD EPYC).", "r²SCAN+rVV10 relaxations and elastic bands of a clean wall in the DFT code, with starts or steps proposed by the learned potential PET-MAD (36 atoms): 259 s on 8 vCPUs (AMD EPYC).", "r²SCAN+rVV10 single points, with a search for lower electronic states, 2 runs (36 to 216 atoms): 39 to 495 s each on 8 vCPUs (AMD EPYC).", "r²SCAN+rVV10 relaxations of the alloy's two single domains, in the DFT code, with starts or steps proposed by the learned potential PET-MAD (216 atoms): 314 s on 8 vCPUs (AMD EPYC).", "r²SCAN+rVV10 relaxations of the alloy with the wall at one place, in the DFT code, with starts or steps proposed by the learned potential PET-MAD, 5 runs (216 atoms): 180 to 355 s each on 8 vCPUs (AMD EPYC).", "r²SCAN+rVV10 elastic bands of one step of the wall, in the DFT code, with starts or steps proposed by the learned potential PET-MAD, 3 runs (216 atoms): 2,302 to 2,545 s each on 8 vCPUs (AMD EPYC).", "r²SCAN relaxation of the unit cell, with starts or steps proposed by the learned potential PET-MAD, and its Berry phases (4 atoms): 22 s on 8 vCPUs (AMD EPYC).", "r²SCAN single points, with a search for lower electronic states (216 atoms): 324 s on 8 vCPUs (AMD EPYC).", "PBEsol relaxation of the unit cell, with starts or steps proposed by the learned potential PET-MAD, and its Berry phases (4 atoms): 20 s on 8 vCPUs (AMD EPYC).", "PBEsol single points, with a search for lower electronic states (216 atoms): 220 s on 8 vCPUs (AMD EPYC).", "LDA relaxation of the unit cell, with starts or steps proposed by the learned potential PET-MAD, and its Berry phases (4 atoms): 17 s on 8 vCPUs (AMD EPYC).", "LDA single points, with a search for lower electronic states (216 atoms): 313 s on 8 vCPUs (AMD EPYC).", "HSE06 relaxation of the unit cell, with starts or steps proposed by the learned potential PET-MAD (4 atoms): 19 s on 8 vCPUs (AMD EPYC).", "HSE06 single points, with a search for lower electronic states (216 atoms): 112 s on one H100."]}